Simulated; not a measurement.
{"formula": "La2AgZn2", "space_group": "C2/m", "property": "Bader charges", "method": {"name": "r²SCAN, with Bader's analysis of the density", "program": "our DFT code", "known_error": "In our tests on over 100 crystals, our DFT code's and VASP's mean charges of an element differed by 0.01 e in the median, and by about 0.3 e at most, in perchlorates, where our DFT code's match a calculation with all the electrons."}, "notes": ["Sites are numbered by element in the order of the structure's list, and are given only where an element's atoms differ by 0.05 e or more.", "A Bader charge is not an oxidation state: in a salt it's usually smaller, and in an alloy it also counts how the atoms share the space.", "Our own script averages the atoms' charges, and gives any maximum of the density on a bond between two like atoms of a non-metal or metalloid to those atoms.", "Electrons between the atoms, as in an electride, count as an atom's unless the density has a maximum there."], "structure": {"cell": {"a": 10.399, "b": 4.761, "c": 11.177, "beta": 115.66}, "sites": [["La", "4i", 0.0223, 0, 0.3365], ["La", "4i", 0.2045, 0, 0.1098], ["Ag", "4i", 0.2714, 0, 0.6535], ["Zn", "4i", 0.362, 0, 0.4357], ["Zn", "4i", 0.4992, 0, 0.1108]], "relaxed_in": "r²SCAN", "starting_structure": "a calculated one from the Alexandria database"}, "values": {"mean_charges_e": {"La": 1.23, "Ag": -0.93, "Zn": -0.76}, "charges_of_unlike_sites_e": {"La1": 1.33, "La2": 1.13, "Zn1": -0.49, "Zn2": -1.04}, "mean_basin_volumes_Å3": {"La": 26.3, "Ag": 25.0, "Zn": 23.6}}, "ground_state": {"method": "r²SCAN", "program": "our DFT code", "energy_above_hull_meV_per_atom": 25, "magnetic_order": "none"}, "run_times": {"this_property": ["Our DFT code, r²SCAN single point with Bader charges (10 atoms, 450 k-points): 26 s on 16 vCPUs (AMD EPYC)."]}}